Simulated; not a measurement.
{"material": "amorphous Ge₁₈Se₆₅.₆S₁₆.₄", "family": "chalcogenide glasses", "design": {"Ge": 18, "As": 0, "Sb": 0, "Si": 0, "Ga": 0, "chalcogens": {"Se": 80, "S": 20}}, "nominal_atomic_percent": {"Ge": 18, "Se": 65.6, "S": 16.4}, "method": "A learned potential (a NEP fitted to r²SCAN-D3) cooled 16 melts of about 400 atoms from 1400 K at 0.5 K/ps in LAMMPS. The melts were cooled under 0.1 GPa, which was then released. The densities and neighbours are the potential's, at 300 K, over the 16 that stayed amorphous. The mean coordination counts an atom's neighbours, which lie within 1.18 times the sum of the covalent radii. The neighbours are counted in the same way. The rest are means over small cells, which the potential quenched faster. r²SCAN-D3 in the DFT code relaxed the atoms without spin, in a cell whose volume the potential had set, and HSE06 was run on the result. A gap lies between a cell's highest filled and lowest empty levels at Γ. The gap without tail states leaves about four orbitals per hundred atoms out of each band. The formation energy is from the elements' crystals, with no correction. The quench is many orders of magnitude faster than any real melt's, and the glass has no hydrogen or pores, so a deposited film may be denser or lighter. This composition may crystallise or unmix when it is really melted. In tests r²SCAN-D3 lowered the potential's resting cells by 20 to 75 meV/atom, so the potential's structures are approximate.", "check_against_measurements": {"summary": "This method's density was compared with 44 bulk chalcogenide glasses. It was 5% low on average and 12% low at worst, and a change between any two was off by 4.4% (root mean square). Between like glasses of one series it did no better than keeping the volume of an atom constant. The error follows the composition, for a reason that is unchecked. Ge–As–Se glasses with at most 25% Ge and at least 60% Se were 6 to 10% too light and GeS₂ 12%, while selenides with 33 to 40% Ge were within 2%, glasses with Ga within about 3%, and tellurides 0 to 5% too light. The number density is the same quantity over the known mean mass, so it has the same errors. No deposited film was compared, and nor was any gap, formation energy or coordination number.", "properties": {"density": {"bar": "met", "least_change_taken_as_resolved": "13%"}, "number density": {"bar": "met", "least_change_taken_as_resolved": "13%"}}}, "density_g_per_cm3": {"mean": 3.658, "standard_error": 0.009}, "atoms_per_nm3": {"mean": 31.405, "standard_error": 0.078}, "mean_coordination": {"mean": 2.362, "standard_error": 0.001}, "formation_energy_ev_per_atom": {"mean": -0.089, "standard_error": 0.003}, "r2scan_gap_ev": {"mean": 1.352, "standard_error": 0.116}, "r2scan_gap_without_tail_states_ev": {"mean": 1.907, "standard_error": 0.029}, "hse06_gap_ev": {"mean": 1.967, "standard_error": 0.136}, "hse06_gap_without_tail_states_ev": {"mean": 2.553, "standard_error": 0.036}, "each_glass_density_g_per_cm3": [3.631, 3.663, 3.672, 3.71, 3.662, 3.633, 3.698, 3.702, 3.622, 3.722, 3.607, 3.676, 3.604, 3.624, 3.643, 3.653], "neighbours": {"Ge": {"Ge": {"number": 0.002, "distance_angstrom": 2.823}, "S": {"number": 1.126, "distance_angstrom": 2.247}, "Se": {"number": 2.874, "distance_angstrom": 2.386}}, "S": {"Ge": {"number": 1.235, "distance_angstrom": 2.247}, "S": {"number": 0.107, "distance_angstrom": 2.036}, "Se": {"number": 0.658, "distance_angstrom": 2.222}}, "Se": {"Ge": {"number": 0.788, "distance_angstrom": 2.386}, "S": {"number": 0.165, "distance_angstrom": 2.222}, "Se": {"number": 1.05, "distance_angstrom": 2.367}}}, "small_cells": {"asked": 6, "relaxed": 6, "with_hse06": 6, "whose_relaxation_ended_early": 0, "with_crystalline_order": 0}, "run_times": ["a learned potential's quench at 0.5 K/ps in LAMMPS, 4 melts to a run, 4 runs (399 to 401 atoms): 5,614 to 5,779 s each on 4 vCPUs (AMD EPYC).", "a learned potential's quench of 6 small cells in LAMMPS (79 atoms): 238 s on 4 vCPUs (AMD EPYC).", "r²SCAN-D3 relaxation, 6 runs (78 to 81 atoms): 350 to 1,042 s each on 16 vCPUs (AMD EPYC, Intel Xeon).", "r²SCAN-D3 single point, 6 runs (78 to 81 atoms): 10 to 23 s each on 16 vCPUs (AMD EPYC, Intel Xeon).", "HSE06 single point, 6 runs (78 to 81 atoms): 39 to 70 s each on 16 vCPUs (AMD EPYC, Intel Xeon)."]}